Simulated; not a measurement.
{"material": "amorphous Zn₅₆Ga₂₄In₁₀Sn₁₀ oxide", "family": "amorphous oxide semiconductors", "design": {"base": "Zn", "second": "In", "second_percent": 10, "third": "Ga", "third_percent": 24, "fourth": "Sn", "fourth_percent": 10}, "nominal_atomic_percent": {"Ga": 10.57, "In": 4.41, "O": 55.95, "Sn": 4.41, "Zn": 24.67}, "method": "One cell of this glass, which learned potentials quenched from the melt and DFT then relaxed. One cell's values scatter about the glass's. Springs kept the hot anions from pairing. So fast a quench leaves more disorder than a real glass has, and the composition may really crystallise or unmix. VASP then calculated the cells in r²SCAN+rVV10 at one k-point, without spin. A cell counts as relaxed if no force is over 0.15 eV/Å. A learned potential proposes how the ions follow a strain or a field, and directions in which it slides are pinned. That can leave one cell's modulus a fifth too high. The moduli are Voigt's averages, an upper bound. Neighbours are counted within 1.32 times the cation's usual distance to its three nearest anions, and their means are over the cations. The mean bond length averages each kind of bond's median. The formation energy is from the elements' crystals and molecules, whose runs had their own cutoff and k-meshes, with no correction. The electrons' responses are plain r²SCAN's. The spectrum is of independent electrons on a finer mesh, with the empty bands raised by HSE06's shift. Tauc's line is fitted where α is 30,000 to 200,000 per cm, and no gap is given where it ends well below the cells' lowest transitions. The index is at 633 nm, from ε∞ in a finite field, with that spectrum's dispersion.", "check_against_measurements": {"summary": "Against measurements on dense films and bulk glasses of oxides and oxynitrides, this method's mean error, and its root-mean-square error in a change, were: density 1% low and 5% (45 cases); Young's modulus 18% low and 21% (29 cases); index 1% high and 3% (34 cases); dielectric constant κ 3% low and 37% (76 cases); Tauc gap 13% low and 23% (31 cases, and 1 with no value). Over amorphous materials of all sorts, they were 1% high and 2% for 50 bond lengths, and 1% high and 13% for 53 coordination numbers. No formation energy or thermal conductivity was compared.", "properties": {"density": {"bar": "met", "least_change_taken_as_resolved": "12%"}, "Young's modulus": {"bar": "missed, with an error in a change of 21% (23% among films), against a bar of 11% and 64% for predicting no change", "least_change_taken_as_resolved": "26%"}, "refractive index": {"bar": "missed, with an error in a change of 4.1% among films, against a bar of 3.5% and 19% for predicting no change", "least_change_taken_as_resolved": "7%"}, "dielectric constant κ": {"bar": "missed, with an error in a change of 37% (45% among films), against a bar of 15% and 90% for predicting no change", "least_change_taken_as_resolved": "57%"}, "mean bond length": {"bar": "missed, with an error in a change of 2.7% among films, against a bar of 2% and 22% for predicting no change", "least_change_taken_as_resolved": "4%"}, "mean coordination number": {"bar": "missed, with an error in a change of 13% (15% among films), against a bar of 10% and 69% for predicting no change", "least_change_taken_as_resolved": "17%"}}}, "atoms_in_the_cell": {"Ga": 10, "In": 4, "O": 56, "Sn": 5, "Zn": 25}, "density_g_per_cm3": 6.117, "youngs_modulus_gpa": 133.311, "mean_coordination": 4.909, "mean_bond_length_angstrom": 2.016, "formation_energy_ev_per_atom": -1.748, "bulk_modulus_gpa": 128.954, "shear_modulus_gpa": 50.204, "failures": [], "structure_from_the_learned_potential": {"cubic_cell_side_angstrom": 10.566, "positions_angstrom": {"Ga": [[4.445, 9.511, 9.41], [0.765, 8.214, 2.967], [9.855, 8.351, 0.138], [8.439, 1.318, 5.857], [8.207, 6.319, 7.197], [6.177, 1.37, 8.648], [9.824, 8.962, 5.785], [1.875, 7.897, 9.152], [3.156, 2.012, 9.823], [3.126, 6.978, 4.055]], "In": [[3.502, 1.904, 6.722], [0.486, 0.477, 8.042], [6.918, 8.612, 1.469], [8.99, 3.248, 8.041]], "O": [[7.52, 2.703, 4.953], [8.249, 4.72, 2.093], [2.967, 8.699, 0.016], [6.461, 4.487, 9.884], [2.119, 3.342, 6.189], [4.873, 3.095, 5.55], [6.851, 1.736, 10.303], [1.48, 6.5, 7.986], [5.622, 8.277, 10.305], [1.244, 3.987, 1.715], [8.487, 7.231, 1.059], [6.969, 0.098, 1.85], [9.862, 4.976, 7.312], [9.997, 3.759, 4.135], [4.37, 5.55, 3.973], [3.344, 0.204, 5.524], [1.872, 3.492, 9.502], [8.459, 6.72, 9.069], [10.097, 1.843, 6.602], [9.509, 4.305, 10.039], [9.469, 7.213, 6.124], [6.014, 10.486, 4.835], [1.268, 1.452, 3.62], [4.068, 2.889, 0.797], [5.788, 10.176, 8.198], [4.332, 0.504, 10.407], [7.521, 1.862, 7.509], [5.761, 6.02, 1.377], [4.156, 5.287, 7.353], [7.051, 5.7, 4.391], [6.389, 2.851, 2.6], [2.337, 8.757, 3.864], [7.529, 8.214, 3.513], [4.684, 2.518, 8.459], [9.928, 1.694, 9.397], [9.505, 1.946, 1.503], [0.602, 6.966, 10.446], [8.401, 9.46, 10.223], [0.221, 9.355, 1.532], [0.897, 9.601, 6.524], [0.592, 9.318, 9.365], [10.426, 6.661, 2.996], [2.55, 6.847, 2.206], [6.691, 7.66, 7.22], [4.303, 7.876, 5.395], [3.511, 8.422, 8.138], [8.857, 1.008, 3.904], [1.753, 1.406, 0.608], [3.405, 5.877, 10.326], [10.345, 9.389, 4.083], [2.504, 0.92, 8.368], [7.282, 4.713, 7.256], [8.434, 10.049, 6.302], [1.83, 5.841, 4.854], [4.262, 1.082, 2.854], [4.961, 8.434, 2.558]], "Sn": [[7.895, 5.468, 0.24], [4.161, 7.337, 1.047], [0.321, 2.9, 0.237], [5.533, 1.455, 1.277], [8.474, 2.935, 3.109]], "Zn": [[8.488, 0.792, 0.147], [2.623, 4.963, 8.502], [6.538, 4.232, 5.554], [7.247, 8.414, 9.004], [8.557, 6.471, 3.317], [1.546, 10.447, 4.713], [0.685, 4.983, 3.383], [5.905, 7.313, 4.272], [4.81, 4.568, 0.312], [0.541, 6.022, 6.233], [5.911, 4.827, 2.945], [2.614, 2.093, 2.328], [7.592, 10.13, 3.729], [1.666, 10.093, 0.4], [1.72, 5.654, 0.88], [2.97, 9.141, 6.445], [5.622, 1.813, 4.322], [5.614, 4.289, 8.16], [10.377, 5.849, 9.007], [10.335, 0.469, 2.734], [3.466, 4.58, 5.46], [0.65, 2.682, 5.161], [4.787, 7.076, 7.168], [4.298, 9.886, 3.841], [6.504, 9.523, 6.441]]}}, "structure_relaxed_by_dft": {"cubic_cell_side_angstrom": 10.513, "positions_angstrom": {"Ga": [[4.405, 9.469, 9.362], [0.806, 8.169, 2.901], [9.832, 8.303, 0.087], [8.395, 1.31, 5.852], [8.135, 6.278, 7.145], [6.128, 1.36, 8.635], [9.765, 8.907, 5.715], [1.915, 7.765, 9.105], [3.136, 2.025, 9.798], [3.117, 6.931, 4.016]], "In": [[3.497, 1.855, 6.718], [0.452, 0.435, 8.011], [6.928, 8.563, 1.465], [8.894, 3.234, 8.049]], "O": [[7.464, 2.699, 4.948], [8.22, 4.727, 2.135], [2.968, 8.684, 0.018], [6.457, 4.449, 9.859], [2.107, 3.387, 6.343], [4.8, 3.042, 5.505], [6.835, 1.758, 10.268], [1.457, 6.432, 7.865], [5.614, 8.268, 10.264], [1.293, 3.941, 1.724], [8.512, 7.218, 1.06], [6.969, 0.105, 1.841], [9.807, 4.912, 7.254], [9.942, 3.805, 4.178], [4.312, 5.466, 3.812], [3.326, 0.188, 5.529], [1.846, 3.509, 9.484], [8.426, 6.696, 9.016], [10.054, 1.835, 6.61], [9.454, 4.292, 10.015], [9.366, 7.153, 6.011], [5.982, 10.424, 4.801], [1.277, 1.529, 3.666], [4.052, 2.909, 0.819], [5.744, 10.121, 8.143], [4.34, 0.528, 10.356], [7.462, 1.842, 7.481], [5.825, 6.048, 1.362], [4.114, 5.219, 7.266], [6.983, 5.697, 4.447], [6.38, 2.843, 2.588], [2.352, 8.742, 3.873], [7.524, 8.191, 3.515], [4.634, 2.516, 8.439], [9.864, 1.668, 9.373], [9.467, 1.962, 1.532], [0.637, 6.881, 10.378], [8.366, 9.426, 10.144], [0.229, 9.327, 1.495], [0.885, 9.528, 6.477], [0.597, 9.211, 9.285], [10.384, 6.637, 3.073], [2.478, 6.876, 2.174], [6.637, 7.613, 7.173], [4.283, 7.775, 5.369], [3.5, 8.352, 8.085], [8.856, 1.027, 3.924], [1.74, 1.408, 0.632], [3.456, 5.925, 10.279], [10.306, 9.359, 4.022], [2.468, 0.902, 8.358], [7.219, 4.668, 7.258], [8.393, 9.981, 6.311], [1.853, 5.763, 4.831], [4.234, 1.083, 2.838], [4.957, 8.401, 2.57]], "Sn": [[7.859, 5.473, 0.275], [4.16, 7.335, 1.055], [0.309, 2.886, 0.245], [5.517, 1.464, 1.282], [8.449, 2.942, 3.132]], "Zn": [[8.447, 0.783, 0.181], [2.349, 4.661, 7.997], [6.45, 4.199, 5.568], [7.206, 8.4, 8.935], [8.541, 6.443, 3.431], [1.521, 10.434, 4.704], [0.709, 4.95, 3.323], [5.893, 7.332, 4.264], [4.788, 4.582, 0.309], [0.475, 6.003, 6.117], [5.946, 4.824, 2.918], [2.604, 2.162, 2.336], [7.586, 10.106, 3.717], [1.657, 10.059, 0.349], [1.805, 5.56, 0.805], [2.915, 9.023, 6.377], [5.599, 1.799, 4.282], [5.538, 4.305, 8.175], [10.332, 5.809, 8.933], [10.318, 0.492, 2.716], [3.483, 4.545, 5.358], [0.641, 2.738, 5.222], [4.739, 7.003, 7.169], [4.243, 9.848, 3.817], [6.451, 9.464, 6.396]]}}, "run_times": ["melt and quench on the learned potential PET-MAD-S 1.6 (with VASP's single points, to correct its pressure), 6 runs (98 to 102 atoms): 3,060 to 5,082 s each on 16 vCPUs (AMD EPYC).", "r²SCAN+rVV10 relaxation in VASP, 6 runs (98 to 102 atoms): 1,148 to 7,231 s each on 16 vCPUs (AMD EPYC, Intel Xeon).", "r²SCAN response to a field in VASP, 4 runs (98 to 102 atoms): 1,622 to 3,632 s each on 16 vCPUs (AMD EPYC, Intel Xeon).", "r²SCAN+rVV10 force constants in VASP, 4 runs (98 to 102 atoms): 1,553 to 2,426 s each on 16 vCPUs (AMD EPYC, Intel Xeon).", "r²SCAN+rVV10 elastic constants in VASP, 6 runs (98 to 102 atoms): 2,483 to 6,592 s each on 16 vCPUs (AMD EPYC, Intel Xeon).", "HSE06 levels in VASP, 4 runs (98 to 102 atoms): 214 to 522 s each on 16 vCPUs (AMD EPYC, Intel Xeon).", "r²SCAN optical spectrum in VASP, 4 runs (98 to 102 atoms): 1,266 to 3,177 s each on 16 vCPUs (AMD EPYC)."]}